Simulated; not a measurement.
{"formula": "AgBiBr4", "space_group": "P2/m", "property": "spin–orbit splittings at the band edges", "method": {"name": "r²SCAN with spin–orbit coupling", "program": "dft", "known_error": "In our tests on 11 semiconductors with no atom heavier than tellurium, r²SCAN's split-off energies were typically 5% under the measured ones (in Carrier and Wei, arXiv:cond-mat/0403409), while its gaps are usually too narrow, and its spin splittings have had only one test against measurement (Sakano et al., arXiv:1205.3005)."}, "notes": ["The bands, and so the gap, were made self-consistent with spin–orbit coupling, with no atom moved.", "The crystal has an inversion, which with time reversal keeps every level twofold, so no band's spins are split.", "Coordinates of k are in the reciprocal axes of the conventional cell.", "The remaining notes are on the crystal's structure and ground state.", "r²SCAN+rVV10 puts Cu's and Ag's filled d levels too high, so such a compound's gap is typically 1 to 2 eV too narrow, and can close.", "With spin–orbit coupling a gap in r²SCAN+rVV10 is usually too narrow, so it needn't be nearer the real one than the gap without."], "values": {"r²SCAN_gap_without_the_coupling_eV": 1.7, "r²SCAN_gap_with_the_coupling_eV": 1.14, "valence_top_at": "zone-boundary point k = (0.5, 0.5, −0.5)", "conduction_bottom_at": "zone-boundary point k = (0, 0, 0.5)", "valence_spin_splitting_meV": 0, "valence_spin_splitting_coefficient_α_eV_Å": 0, "conduction_spin_splitting_meV": 0, "conduction_spin_splitting_coefficient_α_eV_Å": 0}, "structure": {"cell": {"a": 6.743, "b": 4.128, "c": 7.175, "beta": 111.14}, "sites": [["Ag", "1a", 0, 0, 0], ["Bi", "1f", 0, 0.5, 0.5], ["Br", "2m", 0.2732, 0, 0.7449], ["Br", "2n", 0.2419, 0.5, 0.2474]], "relaxed_in": "r²SCAN+rVV10", "starting_structure": "a calculated one from the Alexandria database"}, "ground_state": {"method": "r²SCAN+rVV10", "program": "dft", "energy_above_hull_meV_per_atom": 16, "magnetic_order": "none"}, "notes_on_the_results": {"notes": ["Without the coupling, the conduction edge at the zone-boundary point k = (0, 0, 0.5) has three levels within 1.75 eV. With it, the second pair of levels there lies 1.87 eV higher than the first, and the third 2.64 eV higher. The closest fit to one threefold level has a split-off energy of 1.78 eV. That doesn't count as a value, since levels so far apart may be unrelated, and fit by chance.", "Without the coupling, the valence edge isn't a threefold level that lies clear of the other bands, so it gets no split-off energy."]}, "run_times": {"this_property": ["r²SCAN single point, 2 runs (6 atoms): 7 s (54 k-points) and 24 s (210 k-points) on 4 vCPUs (Intel Xeon).", "r²SCAN single point with band energies, 2 runs (6 atoms, 54 k-points): 11 s (bands at 38 k-points) and 16 s (bands at 121 k-points) on 4 vCPUs (Intel Xeon).", "r²SCAN+SOC single point with band energies (6 atoms, 54 k-points, with a search for the band edges over many further k-points): 7 s on 16 vCPUs (Intel Xeon).", "Together these used 5.7 vCPU-minutes."]}}